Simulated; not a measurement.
{"formula": "GaTa(PO4)2(SO4)", "space_group": "Cc", "property": "dielectric response", "method": {"name": "r²SCAN perturbation theory, at 0 K", "program": "dft"}, "notes": ["The indices and the reflectance, at normal incidence, hold well below the gap and above the vibrations, and the polarisability is by Clausius and Mossotti's relation. A single permittivity is a mean over directions, and the single index and the reflectance follow from the mean electronic permittivity. The principal indices are listed lowest first, and the birefringence is their spread.", "Tensors have x along a and y in the plane of a and b, and a Born tensor is that of the atom at its site's listed position, with a row for each direction of the field. An element's sites are numbered in the structure's order.", "The listed frequencies are harmonic, at Γ and transverse, with each degenerate set given once, and a negative one is imaginary. Stability away from Γ wasn't calculated.", "The values leave out spin–orbit coupling.", "The remaining notes are on the crystal's structure and ground state.", "In a wide-gap oxide of Ti, V, Nb, Ta, Mo or W, the gap in r²SCAN is typically 0 to 15% below the measured edge of absorption, by our tests."], "values": {"static_permittivity": null, "electronic_permittivity": 2.89, "ionic_permittivity": null, "refractive_index": 1.7, "principal_refractive_indices": [1.68, 1.705, 1.717], "birefringence": 0.037, "reflectance_below_the_gap": 0.067, "electronic_polarisability_Å3_per_formula_unit": 21.2, "static_permittivity_tensor": null, "electronic_permittivity_tensor": [[2.94, 0, 0.03], [0, 2.91, 0], [0.03, 0, 2.83]], "born_charges_e": [{"site": "Ga", "mean": 3.73, "tensor": [[3.8, 0.25, 0.19], [-0.28, 3.79, 0.01], [-0.17, -0.09, 3.6]]}, {"site": "Ta", "mean": 6.67, "tensor": [[6.78, 0.17, 0.46], [0, 6.61, -0.2], [-0.23, 0.15, 6.63]]}, {"site": "P1", "mean": 4.25, "tensor": [[4.03, -0.53, -0.7], [-0.28, 4.55, 0.7], [-0.77, 0.75, 4.16]]}, {"site": "P2", "mean": 4.26, "tensor": [[4.94, -0.11, 0.62], [-0.12, 3.85, -0.09], [1.42, 0.6, 3.98]]}, {"site": "S", "mean": 4.25, "tensor": [[4.08, -0.33, -0.6], [-0.39, 4.71, 0.69], [0.2, 1.31, 3.96]]}, {"site": "O1", "mean": -1.78, "tensor": [[-2.13, -0.84, 0.63], [-0.79, -1.81, 0.32], [0.72, 0.37, -1.39]]}, {"site": "O2", "mean": -1.67, "tensor": [[-1.17, -0.26, -0.12], [-0.12, -1.88, -0.65], [-0.02, -0.59, -1.96]]}, {"site": "O3", "mean": -2.24, "tensor": [[-2.42, -1.0, -1.73], [-0.82, -1.56, -0.93], [-1.5, -0.92, -2.73]]}, {"site": "O4", "mean": -1.53, "tensor": [[-1.56, 0.45, -0.7], [0.53, -1.28, 0.44], [-0.7, 0.27, -1.74]]}, {"site": "O5", "mean": -2.16, "tensor": [[-1.05, -0.26, 0.25], [0.04, -2.71, 1.81], [0.01, 1.64, -2.71]]}, {"site": "O6", "mean": -2.33, "tensor": [[-3.12, 1.55, 1.1], [1.75, -2.21, -0.85], [1.57, -1.07, -1.67]]}, {"site": "O7", "mean": -1.93, "tensor": [[-2.01, 0.66, 1.3], [0.84, -1.4, -0.96], [1.11, -0.73, -2.38]]}, {"site": "O8", "mean": -2.18, "tensor": [[-0.94, -0.5, 0.22], [-0.42, -4.05, 1.3], [0.16, 1.63, -1.54]]}, {"site": "O9", "mean": -1.59, "tensor": [[-2.38, -0.62, -0.29], [-0.67, -1.27, -0.27], [-0.58, -0.44, -1.12]]}, {"site": "O10", "mean": -2.29, "tensor": [[-3.77, -1.15, -1.26], [-0.88, -1.36, -0.36], [-1.56, -0.66, -1.74]]}, {"site": "O11", "mean": -1.79, "tensor": [[-1.24, -0.24, 0], [-0.28, -2.77, 0.59], [-0.06, 0.78, -1.36]]}, {"site": "O12", "mean": -1.69, "tensor": [[-1.84, 0.35, 0.64], [0.19, -1.22, -0.26], [0.4, -0.38, -2.0]]}], "infrared_active_frequencies_cm-1": [-34, 61, 67, 103, 105, 114, 123, 126, 132, 137, 138, 141, 144, 148, 151, 154, 177, 178, 183, 187, 192, 205, 206, 212, 229, 231, 232, 240, 240, 246, 250, 254, 255, 264, 269, 273, 294, 303, 304, 322, 326, 333, 361, 363, 371, 378, 400, 412, 417, 419, 432, 435, 441, 450, 451, 458, 463, 521, 544, 551, 558, 577, 579, 584, 584, 596, 603, 609, 610, 625, 631, 647, 658, 671, 678, 863, 891, 894, 950, 975, 990, 1021, 1023, 1039, 1065, 1115, 1117, 1126, 1144, 1148, 1170, 1174, 1200, 1204, 1220, 1232, 1255, 1272, 1350], "permittivity_that_each_adds": null, "other_optical_frequencies_cm-1": [], "highest_polar_longitudinal_frequency_cm-1": 1350}, "structure": {"cell": {"a": 14.775, "b": 8.542, "c": 8.824, "beta": 124.33}, "sites": [["Ga", "4a", -0.0072, 0.2483, -0.0009], ["Ta", "4a", 0.215, 0.2583, 0.6424], ["P", "4a", 0.0943, 0.4707, 0.8118], ["P", "4a", 0.4628, 0.408, 0.8044], ["S", "4a", 0.2521, 0.1069, 0.3246], ["O", "4a", 0.0398, 0.3662, 0.8717], ["O", "4a", 0.0169, 0.4281, 0.1505], ["O", "4a", 0.0699, 0.1697, 0.4669], ["O", "4a", 0.1487, 0.1712, 0.1773], ["O", "4a", 0.1832, 0.4263, 0.4755], ["O", "4a", 0.1653, 0.369, 0.7677], ["O", "4a", 0.2683, 0.1278, 0.5055], ["O", "4a", 0.2526, 0.0671, 0.8027], ["O", "4a", 0.3408, 0.1749, 0.3207], ["O", "4a", 0.3662, 0.3262, 0.8005], ["O", "4a", 0.4633, 0.4199, 0.3367], ["O", "4a", 0.448, 0.3764, 0.6239]], "relaxed_in": "r²SCAN", "starting_structure": "a calculated one from the Materials Project"}, "ground_state": {"method": "r²SCAN", "program": "dft", "energy_above_hull_meV_per_atom": 10, "magnetic_order": "none"}, "notes_on_the_results": {"notes": ["The static permittivity is too unsure to count as a result. A vibration at Γ is imaginary, at 34i cm⁻¹, so in r²SCAN the crystal would distort, unless zero-point motion or heat holds it. The ions' response holds only at a minimum. Moving the atoms along the vibration at 34i cm⁻¹ would lower the space group to P1. From the electrons and the real vibrations alone, the static permittivity would be 8.40 along b, and from 8.22 to 9.35 in the plane of a and c, with a mean of 8.65.", "The lowest optical vibration's kinetic energy is 97% O, and the highest one's 62% O, 22% P and 16% S.", "By site, the lowest vibration's kinetic energy is 14% O8, 14% O9, 13% O4 and 13% O1."], "on_the_method": {"known_error": "In our tests against measurements, in r²SCAN, electronic permittivities under 5, in transition metals' compounds, were typically 10% off (4 crystals)."}}, "run_times": {"this_property": ["r²SCAN DFPT Γ-point phonons, permittivity and Born charges with their ground state (34 atoms, 24 k-points, further k-points of its own for the field's response): 3.7 min on 16 vCPUs (Intel Xeon)."]}}